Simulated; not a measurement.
{"formula": "Y3Cu2Ag3", "space_group": "P-62m", "property": "Bader charges", "method": {"name": "r²SCAN, with Bader's analysis of the density", "program": "our DFT code", "known_error": "In our tests on over 100 crystals, our DFT code's and VASP's mean charges of an element differed by 0.01 e in the median, and by about 0.3 e at most, in perchlorates, where our DFT code's match a calculation with all the electrons."}, "notes": ["A Bader charge is not an oxidation state: in a salt it's usually smaller, and in an alloy it also counts how the atoms share the space.", "Our own script averages the atoms' charges, and gives any maximum of the density on a bond between two like atoms of a non-metal or metalloid to those atoms.", "Electrons between the atoms, as in an electride, count as an atom's unless the density has a maximum there."], "values": {"mean_charges_e": {"Y": 1.65, "Cu": -1.15, "Ag": -0.88}, "mean_basin_volumes_Å3": {"Y": 16.2, "Cu": 21.0, "Ag": 26.0}}, "structure": {"cell": {"a": 7.229, "c": 3.723}, "sites": [["Y", "3f", 0.4022, 0, 0], ["Cu", "2d", "1/3", "2/3", 0.5], ["Ag", "3g", 0.7632, 0, 0.5]], "relaxed_in": "r²SCAN", "starting_structure": "a calculated one from the Alexandria database"}, "ground_state": {"method": "r²SCAN", "program": "our DFT code", "energy_above_hull_meV_per_atom": 40, "magnetic_order": "none"}, "run_times": {"this_property": ["Our DFT code, r²SCAN single point with Bader charges (8 atoms, 637 k-points): 20 s on 4 vCPUs (AMD EPYC)."]}}